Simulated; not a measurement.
{"property": "binding energies and charge levels of a defect pair", "host": "litharge-type SnO", "formula": "SnO", "space_group": "P4/nmm", "defect": "N on a site of O next to N on a site of O", "symbol": "N_O–N_O", "method": "The defects' values and the gaps are calculated by DFT, and not measured. The main ones are the hybrid HSE06's, with r²SCAN's beside them where those were obtained. The program is the DFT code, a plane-wave PAW code, at 420 eV, with one mean-value k-point in each supercell. In every functional the cell is held at r²SCAN's lattice, and the host's sites and the distances between them are r²SCAN's. At each charge r²SCAN relaxed many starts in the small cell (sites, bonds made or broken, spins and random moves), and the best of those in the main cell. HSE06 then relaxed the best few at the charges that might be stable, with further starts where a carrier might settle on one atom. Charged cells have Kumagai and Oba's correction (Phys. Rev. B 89, 195205), by our own code, with the static permittivity. Band edges are the perfect crystal's in the same functional, a hybrid's from a coarse mesh plus r²SCAN's change to a fine one, and they aren't shifted to the measured gap. As a check of the size, r²SCAN's lowest structures were relaxed again in the large cell. There is no spin–orbit coupling, dispersion term or vibrational energy. Each run's spin is collinear and fixed. Open shells with no net spin were tried only on dangling bonds in a covalent crystal, or where some moments had turned over by themselves. Holes on separate anions were mostly tried only with parallel spins, so their net spin is undecided.", "known_error": "Against 60 measured levels of pairs, most of them in Si and none a deep one in an oxide, this method's HSE06 missed by 0.09 eV on average and by at most 0.42, so close levels or spins may be in the wrong order, and 14 of the 60 came out metastable or at or beyond a band's edge. Against 18 measured binding energies HSE06 missed by 0.21 eV on average and by at most 0.74, nearly always binding too strongly. Other functionals' values weren't checked against measurements. Levels in wide-gap oxides and nitrides are probably less sure, since they move with the share of exact exchange. The large cell moved about 95% of r²SCAN's levels and bindings by 0.09 eV or less, though it tends to move a layered host's further. Searching 61 defects again, with three times the random moves, found a lower state in HSE06 for 5 of them, by 0.2 to 0.5 eV, and at 7 of 183 stable charges.", "definitions": "The two parts are nearest neighbours of their kinds of site, and an interstitial lies beside its partner or on an atom beside it. A binding energy is the separate parts' energy less the pair's, so it's positive where they attract. At a fixed charge the parts share it in the cheapest way that their counted states allow, which may leave a hole (h⁺) or an electron (e⁻) to the crystal. At a given Fermi level each has its own stable charge, and electrons come and go at that level. A neutral defect is the lowest of its neutral state and its charged ones with their carriers given to the crystal, at the band's edge or self-trapped. Each charge has the lowest sites, shape and spin that were found for it, so a level may join states on unlike sites. Levels are thermodynamic. Stable charges, structures and unlabelled values are HSE06's. A level at or just beyond an edge is of a localised state, and may lie inside the real gap, above all where HSE06's is too narrow. Another functional's values are for the same charges, from its own valence band, and may lie outside its own gap. They're left out where no such state was obtained in it, or its lowest isn't counted. A state isn't counted if a carrier has over 30% of its weight spread on the far half of the atoms, so shallow, hydrogen-like levels are missing, and such a donor or acceptor shows as charged across the gap. Nor is one in which the host breaks down at an extreme charge, by joining its anions with more holes than the parts bring or by further atoms leaving their sites, though most that have a milder charge's shape do count, as do most pairs with v_O at +2. Such states weren't searched in full. A state's energy is its cell's less the perfect cell's, with its electrons exchanged at the valence band's top and no reservoir for its atoms. Its nearest atoms are in Å from its middle. An atom's moment is the spin in its share of the cell, which can be a neighbour's dangling bond's. A small v is a vacancy.", "notes_with_values_in_HSE06_unless_they_name_another_method": ["Some of these results are doubtful; see the notes after them."], "band_gap_eV": {"HSE06": 0.61, "r2SCAN": 0.37}, "binding_energies": {"at_fixed_charge": [{"reaction": "N_O(-1) + N_O(-1) → N_O–N_O(-2)", "binding_eV": {"HSE06": -0.3, "r2SCAN": -0.31, "r2SCAN_in_the_large_cell": -0.29}}], "by_fermi_level_in_HSE06": [{"fermi_level": "the valence band's top", "reaction": "N_O(-1) + N_O(-1) → N_O–N_O(-2)", "binding_eV": {"HSE06": -0.3}}, {"fermi_level": "mid-gap", "reaction": "N_O(-1) + N_O(-1) → N_O–N_O(-2)", "binding_eV": {"HSE06": -0.3}}, {"fermi_level": "the conduction band's bottom", "reaction": "N_O(-1) + N_O(-1) → N_O–N_O(-2)", "binding_eV": {"HSE06": -0.3}}], "between_neutral_defects_in_HSE06": {"binding_eV": {"HSE06": -0.3}, "with_their_carriers_in_the_crystal": ["N_O–N_O(-2)", "N_O(-1)"]}, "further_apart_in_r2SCAN": {"charge": -2, "about": "Some pairings beyond nearest neighbours, on the nearest pair's kinds of site, each relaxed once at its spin, with no search. A negative energy means that it's bound more strongly.", "pairings": [{"sites_apart_Å": 3.81, "energy_above_the_nearest_pair_eV": {"r2SCAN": -0.07}}, {"sites_apart_Å": 4.94, "energy_above_the_nearest_pair_eV": {"r2SCAN": -0.17}}]}}, "stable_charges_in_HSE06": [-2], "charge_transition_levels": [], "parts_alone": {"N_O": {"stable_charges_in_HSE06": [-1], "charge_transition_levels": []}}, "states": [{"method": "HSE06", "charge": -2, "stable_for_fermi_levels_eV": [0.0, 0.61], "net_spin_μB": 0, "structure": "One N lies on a 4-fold site of O, with 4 Sn at 2.13 to 2.19 Å. One N lies on a 4-fold site of O, with 4 Sn at 2.13 to 2.19 Å. Those two atoms are 2.82 Å apart.", "energy_eV": {"HSE06": 369.04}, "of_which_Kumagai_Oba_correction_eV": 0.338, "nearest_atoms": ["N -1.01 0.99 -0.03", "N 1.01 -0.99 0.03", "Sn -2.84 0.97 -1.13", "Sn 2.84 -0.97 1.13", "Sn 0.95 -2.78 -1.13", "Sn -0.95 2.78 1.13", "Sn 0.88 0.87 -1.12", "Sn -0.88 -0.87 1.12", "O 2.96 -2.95 -0.04", "O -2.96 2.95 0.03", "O 1.04 2.85 0.05", "O -1.04 -2.85 -0.05", "O -2.99 -0.97 -0.07", "O 2.99 0.97 0.07"]}], "search": {"charges_tried": [-4, -3, -2, -1, 0, 1, 2], "r2SCAN_relaxations_in_the_small_cell": 276, "r2SCAN_relaxations_in_the_main_cell": 7, "HSE06_relaxations": 3}, "host_crystal": {"lattice": "relaxed in r²SCAN", "primitive_cell_Å": ["3.8076 0.0000 0.0000", "0.0000 3.8076 0.0000", "0.0000 0.0000 4.9395"], "atoms_Å": ["Sn 0.9519 0.9519 1.1471", "Sn 2.8557 2.8557 3.7924", "O 2.8557 0.9519 0.0000", "O 0.9519 2.8557 0.0000"], "static_permittivity_in_r2SCAN_xx_yy_zz": [20.8, 20.8, 11.6], "supercells": {"small": {"atoms": 72, "nearest_image_Å": 11.3}, "main": {"atoms": 120, "nearest_image_Å": 13, "matrix": [[-1, -2, 2], [2, 1, 2], [-2, 3, 0]], "k_point": [0.23, -0.23, -0.25]}, "large": {"atoms": 240, "nearest_image_Å": 17}}}, "notes_on_the_results": {"notes_with_values_in_HSE06_unless_they_name_another_method": ["N_O–N_O(0) has a state whose carrier is too diffuse for this cell (36% of it is on the far half of the atoms), which isn't counted. As the cell gives it, it would be stable by up to 0.51 eV, so a level near that band may be missing.", "N_O–N_O(-1) has a state whose carrier is too diffuse for this cell (35% of it is on the far half of the atoms), which isn't counted. As the cell gives it, it would be stable by up to 0.33 eV, so a level near that band may be missing."]}, "run_times": ["search of many r²SCAN relaxations, four at a time, in the small cell, 8 runs (72 atoms): 891 to 1,386 s each on 16 vCPUs (AMD EPYC).", "r²SCAN relaxation, in the main cell, 10 runs: 53 to 142 s each on 8 vCPUs (AMD EPYC).", "HSE06 band edges, in the primitive cell (4 atoms): 7 s on 32 vCPUs (AMD EPYC).", "r²SCAN band edges, in the primitive cell, 2 runs (4 atoms): 6 to 8 s each on 32 vCPUs (AMD EPYC).", "HSE06 relaxation, in the main cell, 4 runs: 6 to 10 s each on one H100.", "r²SCAN relaxation, in the large cell, 4 runs: 5 to 9 s each on one H100."]}